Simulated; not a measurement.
{"formula": "YMgFe", "space_group": "Cmcm", "property": "magnetic ground state among collinear orders", "method": {"name": "r²SCAN", "program": "dft", "known_error": "On metals of V to Ni other than oxides and halides in our tests, it told rightly whether a magnet has a net moment or is an antiferromagnet in 82 of 96, made strong magnets' net moments 14% too large on average, and gave moments to 13 of 22 that have no magnetic order. Its competing phases and elements may have used any of our builds. Put on one zero, their energies agreed within 0.13 meV per atom in nine of ten, but about one magnetic run in fifty ended in another state."}, "notes": ["The moments are spins alone, and a site's is that within a sphere whose radius is about 0.4 of its atom's shortest bond.", "r²SCAN puts the magnetic metals Cr, Fe and Co too low in energy beside many of their compounds, so one that has been made can seem unstable, most of all where that element is among its competing phases.", "Plain r²SCAN's moments in the antiferromagnetic metals that we tested were about right where the measured ones are large, but 1 to 2 μB too high where those are about 2 μB or less. Plain r²SCAN also gives moments, small or large, to many metals that have no magnetic order."], "caution": "Some of these results are doubtful; see the notes after them.", "structure": {"cell": {"a": 3.756, "b": 17.789, "c": 4.033}, "sites": [["Y", "4c", 0, 0.0915, 0.25], ["Mg", "4c", 0, 0.296, 0.25], ["Fe", "4c", 0, 0.4631, 0.25]], "relaxed_in": "r²SCAN", "starting_structure": "a calculated one from the Alexandria database"}, "values": {"magnetic_order": "antiferromagnetic", "kind_of_order_is_decided_in_this_method": true, "net_moment_μB_per_formula_unit": 0.0, "site_moments_μB": {"Y": [0.25, -0.25], "Mg": [0.04, -0.04], "Fe": [2.6, -2.6]}, "list_of_orders": [{"order": "the ground state's order (spins opposed in none of the Fe–Fe pairs at 2.41 Å, none at 3.71 Å and all at 8.17 Å)", "energy_meV_per_magnetic_atom": -16.0}, {"order": "parallel spins", "energy_meV_per_magnetic_atom": 0}, {"order": "spins opposed in none of the Fe–Fe pairs at 2.41 Å, all at 3.71 Å and half at 8.17 Å", "energy_meV_per_magnetic_atom": 117}, {"order": "spins opposed in half of the Fe–Fe pairs at 2.41 Å, none at 3.71 Å and half at 8.17 Å", "energy_meV_per_magnetic_atom": 151}, {"order": "spins opposed in all of the Fe–Fe pairs at 2.41 Å, none at 3.71 Å and all at 8.17 Å", "energy_meV_per_magnetic_atom": 298}]}, "ground_state": {"method": "r²SCAN", "program": "dft", "energy_above_hull_meV_per_atom": 114}, "notes_on_the_results": {"notes": ["By their coarse meshes of k-points, the list's energies can be several meV off.", "Spins are parallel out to 7.89 Å, and opposed in 2/3 of the Fe–Fe pairs at 8.07 Å and in none at 8.53 Å. The spins form (010) layers 1.3 to 7.6 Å apart, two up and two down.", "This is the lowest state found from 14 collinear starts. The list's distances and energies, per Fe, are from rougher runs with fewer k-points, on the structure relaxed from parallel spins. With the two compared states relaxed and with the full k-points, this state lies 17.6 meV per Fe below parallel spins. The list leaves out further states, from +250 up."]}}